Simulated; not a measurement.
{"formula": "Mg4Ga2Al5", "space_group": "P2/m", "property": "orbital make-up of the electronic states", "method": {"name": "r²SCAN, with Löwdin's projections of the states", "program": "our DFT code", "known_error": "In our tests on 61 crystals, our DFT code and VASP agreed within 0.05 eV on a centre and 1 point on a share nine times in ten, but another choice of orbitals often changes a share by 10 to 60% of itself, and typically moves a centre by 0.1 eV, or by 0.3 for an early metal's d and 0.7 for a metal's p."}, "notes": ["Our DFT code projects the states on free atoms' orbitals, made orthogonal by Löwdin's method, and our own script averages over energy, so counts and shares are approximate.", "A shell's centre is the mean energy of the middle 80% of its filled states, over all its element's atoms, and its marks are the means around their 10% and 90% points. Its count includes its share of the bonds, so a formally empty shell has one too.", "Energies are from the Fermi level, and states are counted down to −17 eV. A shell may have gaps between its marks, so its centre is a mean and needn't be a level. Weight in a distant band can pull a mark far out, and the centre too.", "Densities of states are of both spins, and are converged to about 5%, except beside narrow peaks and in dips. Those at the Fermi level are averaged over about 0.1 eV, so beside a steep edge they take in its tail.", "The rest of the states lies in shells that aren't named, such as most elements' outer s, or in no orbital, as between the atoms. Most metals' empty p shells aren't projected on, so their neighbours' counts and shares take in part of that weight."], "values": {"filled_shells": {"Ga 4s": {"electrons_per_atom": 1.3, "centre_eV": -6.19, "lower_mark_eV": -9.8, "upper_mark_eV": -1.3}, "Ga 4p": {"electrons_per_atom": 2.6, "centre_eV": -3.6, "lower_mark_eV": -7.8, "upper_mark_eV": -0.6}, "Al 3p": {"electrons_per_atom": 2.5, "centre_eV": -3.36, "lower_mark_eV": -7.3, "upper_mark_eV": -0.6}}, "states_at_the_fermi_level_per_eV_per_atom": 0.39, "mean_states_per_eV_per_atom_in_ranges_from_the_fermi_level": {"−1.5 to 0 eV": 0.37, "−0.3 to 0 eV": 0.41, "0 to 0.3 eV": 0.37, "0 to 1.5 eV": 0.35}, "shares_at_the_fermi_level_percent": {"Al 3p": 49, "Ga 4p": 19, "Ga 4s": 4, "the rest": 28}, "states_at_the_fermi_level_per_eV_per_atom_of_its_element": {"Ga 4s": 0.091, "Ga 4p": 0.41, "Al 3p": 0.43}}, "structure": {"cell": {"a": 7.161, "b": 2.994, "c": 9.423, "beta": 94.23}, "sites": [["Mg", "2m", 0.2115, 0, 0.5541], ["Mg", "2m", 0.3391, 0, 0.1057], ["Ga", "2n", 0.4414, 0.5, 0.3626], ["Al", "1b", 0, 0.5, 0], ["Al", "2n", 0.0676, 0.5, 0.2899], ["Al", "2n", 0.2978, 0.5, 0.8311]], "relaxed_in": "r²SCAN", "starting_structure": "a calculated one from the Alexandria database"}, "ground_state": {"method": "r²SCAN", "program": "our DFT code", "energy_above_hull_meV_per_atom": 72, "magnetic_order": "none"}, "notes_on_the_results": {"notes": ["Within 1.5 eV of the Fermi level the density of states, per eV and atom and averaged over about 0.1 eV, is highest (0.41) at −0.10 eV. Within 1.5 eV of the Fermi level it is lowest (0.31) at +0.45 eV."]}, "run_times": {"this_property": ["Our DFT code, r²SCAN single point with density of states (11 atoms, 240 k-points, 1,386-point k-mesh for the density of states): 30 s on 16 vCPUs (AMD EPYC)."]}}